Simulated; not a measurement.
{"material": "amorphous Ti₅₀Nb₃₂La₁₈ oxide", "nominal_atomic_percent": {"La": 5.86, "Nb": 10.42, "O": 67.43, "Ti": 16.29}, "how_its_cells_were_made": "The learned potential PET-MAD-S 1.6 cooled 6 melts of about 98 atoms (starting temperature 3200 to 3900 K) at 71 to 260 K/ps, with its pressure corrected to DFT's, to 45% of their starting temperature, and then to 300 K in a few ps. VASP, in r²SCAN+rVV10 without spin, then relaxed each glass's atoms and volume at 0 K. Springs kept the hot anions from pairing. So fast a quench leaves more disorder than a real glass has, and the composition may really crystallise or unmix.", "cell": "Number 5 of 6. One cell's values scatter about the glass's.", "atoms_in_the_cell": {"La": 6, "Nb": 10, "O": 66, "Ti": 16}, "structure": {"method": "A learned potential's quench, last relaxed in r²SCAN+rVV10 by our DFT code.", "cubic_cell_side_angstrom": 10.8, "positions_angstrom": {"La": [[4.06, 5.05, 0.99], [1.88, 9.43, 9.99], [0.27, 8.33, 6.56], [0.92, 3.51, 9.72], [9.75, 1.15, 1.59], [5.59, 9.51, 8.01]], "Nb": [[7.14, 1.84, 8.37], [8.13, 3.4, 4.07], [2.02, 4.44, 6.14], [9.28, 4.75, 7.39], [9.14, 7.12, 9.55], [6.48, 0.54, 0.22], [5.42, 5.38, 4.91], [1.47, 10.09, 3.39], [9.68, 8.07, 3.19], [9.67, 10.73, 8.68]], "O": [[5.69, 5.5, 6.84], [1.41, 8.67, 1.54], [2.5, 6.29, 2.51], [6.81, 6.6, 4.79], [4.88, 0.86, 4.13], [3.73, 0.32, 7.42], [5.59, 0.85, 9.19], [9.77, 4.92, 9.34], [10.26, 9.86, 2.82], [2.75, 0.11, 2.23], [8.35, 4.29, 5.79], [5.78, 9.2, 2.65], [5.6, 5.2, 2.84], [5.42, 3.04, 8.35], [2.24, 2.19, 8.23], [6.96, 0.97, 6.69], [7.78, 10.7, 9.07], [0.08, 3.95, 7.08], [7.79, 10.48, 1.19], [5.71, 9.6, 10.69], [1.52, 7.66, 8.36], [7.85, 10.0, 4.51], [4.57, 5.54, 9.43], [8.3, 4.97, 3.06], [9.75, 8.77, 8.67], [3.15, 8.94, 3.81], [8.73, 5.64, 0.69], [9.59, 10.34, 6.6], [5.87, 6.99, 0.97], [3.94, 8.19, 8.73], [9.94, 3.2, 2.98], [1.28, 2.02, 0.84], [1.68, 2.28, 5.79], [9.56, 6.56, 7.4], [7.5, 2.13, 10.38], [0.95, 10.54, 7.99], [0.9, 4.23, 4.48], [9.19, 7.8, 4.92], [8.0, 8.15, 10.51], [0.83, 8.23, 4.11], [8.03, 7.66, 2.34], [6.16, 3.46, 4.54], [9.21, 1.75, 8.16], [10.52, 6.51, 2.48], [5.5, 9.12, 5.49], [9.58, 3.31, 0.47], [5.29, 1.29, 1.4], [7.41, 8.36, 7.07], [7.47, 5.93, 9.17], [3.25, 0.56, 10.3], [10.69, 7.25, 10.61], [2.32, 5.02, 7.97], [1.79, 6.33, 5.66], [3.71, 4.27, 5.49], [10.51, 0.12, 10.32], [7.37, 2.1, 2.89], [0.72, 1.14, 3.37], [6.58, 4.43, 0.53], [3.44, 3.07, 10.45], [1.65, 10.43, 5.31], [9.31, 1.95, 4.98], [0.86, 4.86, 0.96], [4.17, 6.71, 4.66], [2.54, 6.71, 10.63], [3.81, 2.93, 2.41], [7.73, 3.74, 8.39]], "Ti": [[8.17, 4.15, 10.35], [2.09, 0.7, 6.88], [4.81, 9.8, 3.96], [0.36, 2.51, 4.52], [5.95, 4.94, 8.48], [2.98, 6.66, 8.82], [6.72, 8.6, 1.1], [3.85, 1.88, 9.04], [2.97, 1.64, 1.11], [7.04, 5.8, 1.8], [8.41, 0.42, 5.64], [7.26, 8.31, 5.37], [5.36, 2.24, 3.16], [10.05, 4.69, 1.78], [1.19, 6.91, 1.14], [2.48, 7.14, 4.08]]}}, "density": {"method": "The volume that VASP's r²SCAN+rVV10 gave after the learned potential's quench.", "known_error": "It was 4% from the measured density (root mean square) in 45 oxide glasses and dense films.", "g_per_cm3": 4.72}, "thermal_conductivity": {"method": "Calculated by the harmonic theory of Allen and Feldman, in r²SCAN+rVV10 without spin, by our plane-wave PAW DFT code. That relaxed the cell's atoms again at its volume, to 0.003 eV/Å, and found its force constants by perturbation theory, at 500 eV and Γ. They were interpolated to 4×4×4 wavevectors, with the long-ranged forces of the Born charges. A mode's diffusivity sums its couplings to the others by the heat flux, and we gave that sum's delta function a Gaussian's standard deviation of 1.1 meV, which is four spacings of the lower half of the modes. The modes have Bose–Einstein statistics, and the structure is frozen at every temperature. Anharmonicity, the long free paths of sound waves, any electrons' heat and a film's interfaces are left out.", "known_error": "It usually reads low, and it failed its check on films. For about 55 bulk oxide glasses at room temperature, it gave a median 0.8 of the measured value, and 0.65 to 1.1 for eight in ten. About a quarter of those were measured as diffusivities, which we multiplied by our own heat capacities. For 19 oxide and nitride films the median was 0.8 too, but that range was 0.5 to 1.6, and it predicted the changes between one laboratory's films no better than assuming none. In–Zn and In–Ga–Zn oxides read 0.45 to 0.75, and no oxide of Hf or Zr could be checked. Other temperatures are nearly unchecked, and the cold values can be much lower still, as Si₃N₄'s was at 100 K.", "at_300_k_w_per_m_k": 0.934, "along_x_y_and_z_at_300_k_w_per_m_k": [0.919, 0.933, 0.949], "by_temperature_w_per_m_k": {"100 K": 0.448, "150 K": 0.634, "200 K": 0.768, "250 K": 0.864, "300 K": 0.934, "400 K": 1.02, "500 K": 1.07, "600 K": 1.1}}, "dielectric_response": {"method": "Perturbation theory in r²SCAN+rVV10 by our DFT code, on a shifted 2×2×2 mesh, with the ions' part from the harmonic modes at Γ. One soft mode can dominate that part in a cell.", "known_error": "These weren't themselves checked against measurements. In 356 oxide cells both constants were a median 2% above those of a method in VASP, whose static constant erred by about 25% against measured oxides. That one was 1.6 to 1.8 times too high for five of nine films with much La or Zr, and only 0.4 to 0.6 of the four highest measured constants, those of Nb₂O₅, SrTa₂O₆, LaLuO₃ and a bismuth borate.", "electronic_dielectric_constant": 4.95, "static_dielectric_constant": 23.7, "mean_born_charges_e": {"La": 4.54, "Nb": 6.26, "O": -2.57, "Ti": 4.97}}, "notes_on_the_results": {"remarks": ["1 of the 6 melts showed Bragg peaks at first, and ended amorphous only when cooled again, faster."]}, "run_times": ["r²SCAN+rVV10 relaxation, perturbation theory with a field and Allen–Feldman sums in our DFT code (98 atoms): 484 s on 16 vCPUs (AMD EPYC)."]}